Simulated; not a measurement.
{"formula": "In4Sb2S9", "space_group": "P-3c1", "property": "Mössbauer parameters", "of": {"nucleus": "121Sb"}, "method": {"name": "r²SCAN", "program": "dft", "known_error": "In our tests its isomer shifts missed 16 measured ones by 0.5 mm/s on average, and its quadrupole couplings missed 83 measured ones of various elements, three of them Sb's, by 10% in the median."}, "notes": ["The parameters are for atoms at rest. Velocities are for the γ ray of 37.13 keV. The coupling is eQVzz, for the ground level's tabulated quadrupole moment Q of −543 mb (Stone, IAEA, INDC(NDS)-0833, 2021).", "The isomer shift is against InSb, from the density at the nucleus by a straight line that is fitted to the measured shifts of 16 sites. In our tests that line put InSb itself at +0.47 mm/s, and not at zero. How well it ranks similar crystals hasn't been tested.", "Spin–orbit coupling is left out, which can move the gradients at and beside In and Sb. In our tests it moved some heavy elements' by next to nothing, and Bi's in Bi₂Se₃ by over half."], "caution": "The crystal's structure or ground state is in some doubt; see the notes after the results.", "values": {"sites": {"Sb": {"isomer_shift_mm_per_s": -8.98, "quadrupole_coupling_mm_per_s": -0.25, "Vzz_1e21_V_per_m2": 0.57, "asymmetry": 0, "Vzz_axis": "along c"}}}, "structure": {"cell": {"a": 6.696, "c": 18.136}, "sites": [["In", "4d", "1/3", "2/3", 0.0211], ["In", "4d", "1/3", "2/3", 0.3164], ["Sb", "4c", 0, 0, 0.1485], ["S", "6f", 0.3167, 0, 0.25], ["S", "12g", 0.035, 0.3739, 0.919]], "relaxed_in": "r²SCAN", "starting_structure": "a calculated one from the Alexandria database"}, "ground_state": {"method": "r²SCAN", "program": "dft", "energy_above_hull_meV_per_atom": 82, "magnetic_order": "none"}, "notes_on_the_results": {"notes": ["By Löwdin's projections, Sb's valence shell holds 1.93 s and 2.22 p electrons, of which the p orbital along the axis of Vzz holds 0.74 electrons, and the two across it 0.74 each on average. These counts move charge from anions to cations, so they compare only between sites with like neighbours, and to about 0.03 electron. In our tests an imbalance of under 0.2 electron followed the gradient poorly. In a few test crystals an s electron was worth about −19 mm/s of shift, and a p electron +1.", "The remaining notes are on the crystal's structure and ground state.", "Without spin–orbit coupling, a narrow gap in r²SCAN of a compound of Sb, Te, Hg or Tl can be too wide as well as too narrow."]}, "run_times": {"this_property": ["r²SCAN single point with electric field gradients (30 atoms, 72 k-points): 12 s on 16 vCPUs (AMD EPYC).", "r²SCAN single point (30 atoms, 72 k-points): 13 s on 16 vCPUs (AMD EPYC).", "Together these used 6.7 vCPU-minutes."]}}